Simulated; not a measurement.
{"formula": "Sr3Ni4Ge4", "space_group": "I-43m", "property": "Bader charges", "method": {"name": "r²SCAN, with Bader's analysis of the density", "program": "our DFT code", "known_error": "In our tests on over 100 crystals, our DFT code's and VASP's mean charges of an element differed by 0.01 e in the median, and by about 0.3 e at most, in perchlorates, where our DFT code's match a calculation with all the electrons."}, "notes": ["A Bader charge is not an oxidation state: in a salt it's usually smaller, and in an alloy it also counts how the atoms share the space.", "Our own script averages the atoms' charges, and gives any maximum of the density on a bond between two like atoms of a non-metal or metalloid to those atoms.", "Electrons between the atoms, as in an electride, count as an atom's unless the density has a maximum there."], "caution": "The crystal's structure or ground state is in some doubt; see the notes after the results.", "structure": {"cell": {"a": 7.488}, "sites": [["Sr", "6b", 0, 0.5, 0.5], ["Ni", "8c", 0.1274, 0.1274, 0.1274], ["Ge", "8c", 0.3108, 0.3108, 0.3108]], "relaxed_in": "r²SCAN", "starting_structure": "a calculated one from the Alexandria database"}, "values": {"mean_charges_e": {"Sr": 1.32, "Ni": -0.33, "Ge": -0.66}, "mean_basin_volumes_Å3": {"Sr": 18.4, "Ni": 15.0, "Ge": 23.6}}, "ground_state": {"method": "r²SCAN", "program": "our DFT code", "energy_above_hull_meV_per_atom": 49, "magnetic_order": "ferromagnetic"}, "notes_on_the_results": {"notes": ["The remaining notes are on the crystal's structure and ground state.", "DFT often gives a metal weak moments that the real one lacks, so this one's may not be real."]}, "run_times": {"this_property": ["Our DFT code, r²SCAN single point with Bader charges (11 atoms, 8×8×8 k-mesh, spin-polarised): 3.5 min on 4 vCPUs (Intel Xeon)."]}}